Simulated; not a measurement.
{"formula": "Sc11Ir4Al9", "space_group": "Cmmm", "property": "Mössbauer parameters", "of": {"nucleus": "193Ir"}, "method": {"name": "r²SCAN", "program": "dft", "known_error": "These runs use's own PAW data, which differ from the ground state's."}, "notes": ["Spin–orbit coupling is left out, which can move the gradients at and beside Ir. In our tests it moved some heavy elements' by next to nothing, and Bi's in Bi₂Se₃ by over half.", "Where the asymmetry is near 1, the signs and Vzz's axis say little."], "structure": {"cell": {"a": 13.582, "b": 20.45, "c": 3.237}, "sites": [["Sc", "2a", 0, 0, 0], ["Sc", "4g", 0.3073, 0, 0], ["Sc", "4i", 0, 0.1612, 0], ["Sc", "4i", 0, 0.3741, 0], ["Sc", "8p", 0.2344, 0.1745, 0], ["Ir", "8q", 0.1588, 0.3963, 0.5], ["Al", "2c", 0.5, 0, 0.5], ["Al", "8q", 0.1017, 0.2676, 0.5], ["Al", "8q", 0.147, 0.0699, 0.5]], "relaxed_in": "r²SCAN", "starting_structure": "a calculated one from the Alexandria database"}, "values": {"sites": {"Ir": {"isomer_shift_mm_per_s": 1.74, "quadrupole_splitting_mm_per_s": 5.06, "Vzz_1e21_V_per_m2": 28.7, "asymmetry": 0.97, "Vzz_axis": "along c"}}}, "ground_state": {"method": "r²SCAN", "program": "dft", "energy_above_hull_meV_per_atom": 53, "magnetic_order": "none"}, "notes_on_the_results": {"notes": ["The parameters are for atoms at rest. Velocities are for the γ ray of 73 keV. The splitting has the sign of eQVzz, for the ground level's tabulated quadrupole moment Q of +751 mb (Stone, IAEA, INDC(NDS)-0833, 2021).", "By Löwdin's projections in the DFT code, Ir's d orbitals hold 8.11 electrons, and dxy + dx²−y² − (dxz + dyz)/2 − dz² is +0.09, with z along the axis of Vzz. These counts move charge from anions to cations, so they compare only between sites with like neighbours, and to about 0.03 electron. A positive imbalance makes Vzz more positive, but uneven p orbitals, which aren't counted, often outweigh it.", "The isomer shift is against Ir metal, from the density at the nucleus by a straight line that is fitted to the measured shifts of 7 sites. So few sites make the known error itself unsure, and five of them are complex ions, which we calculated in salts of our own choice."]}, "run_times": {"this_property": ["r²SCAN single point with electric field gradients (24 atoms, 480 k-points): 6.6 min on 4 vCPUs (Intel Xeon).", "r²SCAN single point with electric field gradients on a coarser k-mesh as a check (24 atoms, 192 k-points): 73 s on 4 vCPUs (Intel Xeon).", "r²SCAN single point (24 atoms, 192 k-points): 21 s on 16 vCPUs (AMD EPYC).", "Together these used 37 vCPU-minutes."]}}